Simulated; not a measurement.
{"formula": "LaYCu2O2Te2", "space_group": "P4mm", "property": "Raman spectrum", "method": {"name": "harmonic modes at Γ, from force constants, Born charges and Raman tensors by perturbation theory in r²SCAN, with Placzek's formula for a powder's areas at 532 nm and 300 K, off resonance", "program": "The DFT code, with our own scripts for the modes, their symmetries and their areas", "known_error": "In our tests on 40 insulators, half of 110 measured Raman lines were met within 1.4%, and nine in ten within 7%; the line of largest area was the one that is measured strongest in 8 of 10 crystals (whose spectra we took from memory), and no efficiency was set against a measured one."}, "notes": ["Strongest means of largest area. Widths aren't calculated, and a narrow line may stand taller.", "Only a few kinds of bond are examined in naming a mode's motion, so it may also stretch others.", "The values leave out spin–orbit coupling.", "The remaining notes are on the crystal's structure and ground state.", "r²SCAN puts Cu's and Ag's filled d levels too high, so such a compound's gap is typically 0.6 to 1.1 eV too narrow, and can close.", "With spin–orbit coupling a gap in r²SCAN is usually too narrow, so it needn't be nearer the real one than the gap without."], "caution": "Some of these results are doubtful; see the notes after them.", "values": {"lines_allowed_by_symmetry": 14, "strongest_line_cm-1": 108, "strongest_line_percent_of_area": 28, "strongest_line_efficiency_1e-9_per_cm_per_sr": 450, "total_efficiency_1e-9_per_cm_per_sr": 1600, "lines": [{"frequency_cm-1": 34, "symmetry": "E", "area_percent_of_strongest": null, "kinetic_energy_and_motion": "Cu 53%, Te 43%"}, {"frequency_cm-1": 61, "symmetry": "E", "area_percent_of_strongest": 21, "kinetic_energy_and_motion": "Cu 33%, Y 24%, La 24%"}, {"frequency_cm-1": 85, "symmetry": "A1", "area_percent_of_strongest": 21, "kinetic_energy_and_motion": "La 33%, Y 22%, Te 21%"}, {"frequency_cm-1": 108, "symmetry": "B1", "area_percent_of_strongest": 100, "kinetic_energy_and_motion": "Cu 100%"}, {"frequency_cm-1": 115, "symmetry": "E", "area_percent_of_strongest": "<1", "kinetic_energy_and_motion": "Cu 51%, Te 46%"}, {"frequency_cm-1": 131, "symmetry": "E", "area_percent_of_strongest": "<1", "kinetic_energy_and_motion": "Te 34%, Cu 34%, Y 20%"}, {"frequency_cm-1": 141, "symmetry": "A1", "area_percent_of_strongest": 86, "kinetic_energy_and_motion": "Te 97%"}, {"frequency_cm-1": 142, "symmetry": "E", "area_percent_of_strongest": 1, "kinetic_energy_and_motion": "La 36%, Y 31%, Te 24%"}, {"frequency_cm-1": 147, "symmetry": "A1", "area_percent_of_strongest": 5, "kinetic_energy_and_motion": "Cu 60%, Te 39%"}, {"frequency_cm-1": 203, "symmetry": "A1", "area_percent_of_strongest": 9, "kinetic_energy_and_motion": "Y 56%, La 41%"}, {"frequency_cm-1": 309, "symmetry": "E", "area_percent_of_strongest": 2, "kinetic_energy_and_motion": "O 89%; stretches Y–O and La–O"}, {"frequency_cm-1": 318, "symmetry": "B1", "area_percent_of_strongest": 71, "kinetic_energy_and_motion": "O 100%"}, {"frequency_cm-1": 425, "symmetry": "A1", "area_percent_of_strongest": 10, "kinetic_energy_and_motion": "O 90%; stretches La–O and Y–O"}, {"frequency_cm-1": 443, "symmetry": "E", "area_percent_of_strongest": 36, "kinetic_energy_and_motion": "O 100%; stretches La–O and Y–O"}], "optical_modes_by_where_symmetry_allows_them": {"Raman": "2B1", "Raman and infrared": "5A1 + 7E"}, "mean_electronic_permittivity": 8.06}, "structure": {"cell": {"a": 4.079, "c": 9.401}, "sites": [["La", "1a", 0, 0, 0], ["Y", "1b", 0.5, 0.5, 0.24], ["Cu", "2c", 0.5, 0, 0.6211], ["O", "2c", 0.5, 0, 0.1323], ["Te", "1a", 0, 0, 0.4416], ["Te", "1b", 0.5, 0.5, 0.7997]], "relaxed_in": "r²SCAN", "starting_structure": "a calculated one from the Open Quantum Materials Database"}, "ground_state": {"method": "r²SCAN", "program": "dft", "energy_above_hull_meV_per_atom": 38, "magnetic_order": "none"}, "notes_on_the_results": {"notes": ["Its lines under 50 cm⁻¹ aren't counted among the strongest, in the shares or in the efficiencies. They lie close to the laser's own line, and their areas go nearly as the inverse square of an unsure frequency. As calculated, and in percent of the strongest line above 50 cm⁻¹, the area is 685 at 34 cm⁻¹.", "The line at 141 cm⁻¹ is 86% as strong as the strongest, so a small error could make them change places.", "In the vibration at 108 cm⁻¹, with the largest move of an atom taken as 0.1 Å, the first-order changes of length include −0.06 to +0.06 Å for Cu–Te (2.64 to 2.65 Å long).", "For the three strongest lines above 50 cm⁻¹, the sites with at least 15% of the kinetic energy are: Cu (100%) in the B1 line at 108 cm⁻¹; Te2 (52%) and Te1 (45%) in the A1 line at 141 cm⁻¹; O (100%) in the B1 line at 318 cm⁻¹. An element's sites are numbered in the structure's order.", "With a least direct gap of only 1.64 eV in r²SCAN, the Raman strengths are rough, and in our test a gap of 1.2 eV gave ZnO the wrong strongest line. They grow fast as a gap narrows, so any error in the gap shows in them, and a laser of 2.33 eV that is near the real gap, or above it, gives other strengths, by resonance.", "Polar modes are given at their transverse frequencies, with only the Raman area that is scattered within about 15 cm⁻¹ of those. Their longitudinal and oblique waves scatter at other frequencies, up to 527 cm⁻¹, and are left out of the lines, the total and the shares.", "Its harmonic spectrum, by frozen waves, has a mode of 11i cm⁻¹ at Z, so the crystal may distort at 0 K, and all of this is for the undistorted structure."]}, "run_times": {"this_property": ["r²SCAN DFPT Γ-point phonons, permittivity and Born charges with their ground state (8 atoms, 100 k-points, further k-points of its own for the field's response): 36 s on 16 vCPUs (AMD EPYC).", "r²SCAN DFPT Raman tensors and χ⁽²⁾ with their ground state (8 atoms, 108 k-points, 324-point k-mesh for the density and further k-points of its own for the field's response): 4.7 min on 16 vCPUs (AMD EPYC).", "Together these used 84 vCPU-minutes."]}}